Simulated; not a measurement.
{"formula": "BaCuScTeSe2", "space_group": "Cmcm", "property": "Seebeck coefficient against doping and temperature", "of": {"carriers": "holes"}, "method": {"name": "Boltzmann equation at a constant relaxation time, on r²SCAN's bands with spin–orbit coupling and without rVV10", "program": "The DFT code and BoltzTraP2 26.3.1", "known_error": "In our tests on 18 doped crystals with gaps under 1 eV in r²SCAN, it missed 76 measured coefficients by 24 μV/K in the median, and nine in ten by under 100. Our checks add no k-points between the lines that a note describes, so a value can occasionally be off by several times what they show, above all where many bands cross near an edge, as in a supercell."}, "notes": ["The undoped values hang on the gap, and the coefficient above all on the assumption that electrons and holes have the same relaxation time. At 300 K they hold only for a perfect crystal, since a real one's defects can outnumber so few carriers.", "Each mass is that of one parabolic band with as many holes and the same conductivity or Seebeck coefficient. Those are of the holes alone, and count the undoped crystal's own among them.", "While one sign of carrier conducts, the coefficient depends on how the relaxation time changes with energy, and not on its length. The second set of values has scattering in proportion to the density of states, which in doped crystals missed measurements by more, nearly always falling short, and sometimes had the wrong sign.", "The highest power factor is sought among the dopings of 10¹⁷ to 10²¹ per cm³ that give the coefficient the carriers' own sign, and leave the Fermi level within 0.5 eV of the gap.", "Doping only moves the Fermi level in the static crystal's bands, which is crude at 10²¹ per cm³. Phonon drag and polarons are left out, and whether the crystal can be so doped or so heated isn't calculated.", "The remaining notes are on the crystal's structure and ground state.", "r²SCAN+rVV10 puts Cu's and Ag's filled d levels too high, so such a compound's gap is typically 0.6 to 1.1 eV too narrow, and can close."], "caution": "Some of these results are doubtful; see the notes after them.", "values": {"net_doping_per_cm3": [1e+18, 1e+19, 1e+20, 1e+21], "seebeck_coefficient_microvolt_per_K": {"300 K": [417, 227, 87, 31], "600 K": [427, 326, 153, 56], "900 K": [118, 305, 204, 77]}, "seebeck_coefficient_with_scattering_by_density_of_states_microvolt_per_K": {"300 K": [354, 166, 36, 3], "600 K": [398, 254, 89, 8], "900 K": [185, 264, 132, 18]}, "seebeck_coefficient_by_axis_microvolt_per_K": {"a": {"300 K": [417, 228, 87, 26], "600 K": [418, 325, 152, 51], "900 K": [79, 290, 200, 75]}, "b": {"300 K": [399, 208, 51, 35], "600 K": [244, 283, 108, 59], "900 K": [-183, 127, 161, 84]}, "c": {"300 K": [419, 230, 92, 37], "600 K": [472, 333, 161, 62], "900 K": [268, 351, 214, 80]}}, "conductivity_over_relaxation_time_1e18_per_ohm_m_s": {"300 K": [0.068, 0.66, 5.4, 31], "600 K": [0.068, 0.55, 4.9, 31], "900 K": [0.32, 0.57, 4.3, 29]}, "conductivity_over_relaxation_time_by_axis_1e18_per_ohm_m_s": {"a": {"300 K": [0.12, 1.2, 9.8, 51], "600 K": [0.12, 1.0, 8.8, 50], "900 K": [0.61, 1.0, 7.7, 49]}, "b": {"300 K": [0.011, 0.11, 0.67, 2.3], "600 K": [0.01, 0.073, 0.52, 2.1], "900 K": [0.067, 0.075, 0.41, 2.0]}, "c": {"300 K": [0.069, 0.67, 5.8, 40], "600 K": [0.069, 0.58, 5.3, 39], "900 K": [0.29, 0.61, 4.9, 37]}}, "undoped_seebeck_coefficient_microvolt_per_K": {"300 K": 277, "600 K": 120, "900 K": 70}, "undoped_seebeck_coefficient_with_scattering_by_density_of_states_microvolt_per_K": {"300 K": 562, "600 K": 252, "900 K": 156}, "undoped_seebeck_coefficient_by_axis_microvolt_per_K": {"a": {"300 K": 237, "600 K": 87, "900 K": 29}, "b": {"300 K": -222, "600 K": -244, "900 K": -222}, "c": {"300 K": 516, "600 K": 299, "900 K": 236}}, "undoped_conductivity_over_relaxation_time_1e18_per_ohm_m_s": {"300 K": 0.0001, "600 K": 0.035, "900 K": 0.31}, "undoped_conductivity_over_relaxation_time_by_axis_1e18_per_ohm_m_s": {"a": {"300 K": 0.00019, "600 K": 0.066, "900 K": 0.6}, "b": {"300 K": 2.7e-05, "600 K": 0.0087, "900 K": 0.07}, "c": {"300 K": 8.7e-05, "600 K": 0.03, "900 K": 0.27}}, "undoped_carriers_of_each_sign_per_cm3": {"300 K": 960000000000000.0, "600 K": 3.8e+17, "900 K": 3.9e+18}, "fermi_level_below_the_valence_band_top_eV": {"300 K": [-0.06, 0.01, 0.12, 0.41], "600 K": [-0.18, -0.06, 0.09, 0.39], "900 K": [-0.22, -0.14, 0.05, 0.38]}, "conductivity_mass_in_electron_masses": {"300 K": [0.42, 0.43, 0.52, 0.91], "600 K": [0.5, 0.51, 0.58, 0.92], "900 K": [0.6, 0.6, 0.65, 0.96]}, "seebeck_mass_in_electron_masses": {"300 K": [0.55, 0.56, 0.66, 1.0], "600 K": [0.63, 0.63, 0.68, 0.94], "900 K": [0.69, 0.69, 0.72, 0.89]}, "highest_power_factor_over_relaxation_time_1e10_W_per_m_K2_s": {"300 K": 4.3, "600 K": 12, "900 K": 20}, "doping_at_that_power_factor_per_cm3": {"300 K": 5e+19, "600 K": 1e+20, "900 K": 3e+20}, "seebeck_coefficient_at_that_power_factor_microvolt_per_K": {"300 K": 120, "600 K": 144, "900 K": 141}, "gap_of_these_bands_eV": 0.5}, "structure": {"cell": {"a": 4.112, "b": 14.274, "c": 10.663}, "sites": [["Ba", "4c", 0, 0.2315, 0.25], ["Cu", "4c", 0, 0.5319, 0.25], ["Sc", "4a", 0, 0, 0], ["Te", "4c", 0, 0.9221, 0.25], ["Se", "8f", 0, 0.3766, 0.5576]], "relaxed_in": "r²SCAN+rVV10", "starting_structure": "a calculated one from the Open Quantum Materials Database"}, "ground_state": {"method": "r²SCAN+rVV10", "program": "dft", "energy_above_hull_meV_per_atom": 40, "magnetic_order": "none"}, "notes_on_the_results": {"notes": ["The undoped crystal's own electrons and holes change the coefficient by 10 μV/K or more up to 10¹⁸ per cm³ at 600 K and up to 10¹⁹ at 900 K, and the second set's often at heavier doping and lower temperature too. Those values hang on the gap, and on giving electrons and holes the same relaxation time. r²SCAN usually makes a gap too narrow. HSE06 gives these bands a gap of 0.93 eV.", "The bands have a gap of 0.50 eV, against a gap of 0.60 eV without spin–orbit coupling.", "Within 0.3 eV of their top, the valence bands have maxima at Γ (one valley).", "The sums count the calculated bands' states within 1.2 eV of the band edges, with BoltzTraP2's limit on the Fermi function's argument (fd._FD_XMAX) set to 60. For the second set, our script finds the mean squared velocity at each energy in bins of 0.005 meV, on up to eight randomly shifted k-meshes.", "BoltzTraP2 interpolated the bands from 382 k-points that symmetry leaves distinct, and misses further points near the edges by about 1 meV. The crystal's lattice planes lie up to 10.7 Å apart, so each k-point near a band edge was put on a line of 12 across the zone, at right angles to those planes. As a check, the sums were repeated with lines of half as many, and with a Fourier series that is smoother from one line to the next, each time with other random shifts. That changes the given tables of Seebeck coefficients and conductivities by 2% or less, with a coefficient's size taken as at least 86 μV/K and at most 500.", "The values without an axis are for grains of all orientations side by side. It can conduct under 5% as well along b as it does at best, so the coefficient there is of little use, and a few carriers of the other sign can set it."]}, "run_times": {"this_property": ["r²SCAN single point, 2 runs (12 atoms): 13 s (48 k-points) and 22 s (144 k-points) on 4 vCPUs (AMD EPYC).", "r²SCAN single point with band energies (12 atoms, 96 k-points, bands at 99 k-points): 17 s on 16 vCPUs (AMD EPYC).", "r²SCAN single point with band energies (12 atoms, 96 k-points, bands at 8 k-points): 19 s on 4 vCPUs (AMD EPYC).", "r²SCAN+SOC single point with band energies, 3 runs (12 atoms, 81 k-points): from 43 s (bands at 34 k-points) to 77 s (bands at 102 k-points) on 16 vCPUs (Intel Xeon), summing to 2.9 min.", "r²SCAN+SOC single point with band energies (12 atoms, 81 k-points, bands at 205 k-points): 2.9 min on 16 vCPUs (Intel Xeon).", "BoltzTraP2, band interpolation and Boltzmann transport, 3 runs (12 atoms, 11 bands): from 11 s (296 irreducible k-points) to 12 s (382 irreducible k-points) on 4 vCPUs (AMD EPYC), summing to 35 s.", "BoltzTraP2, band interpolation and search for valleys (12 atoms, 11 bands, 183 irreducible k-points): 2 s on 4 vCPUs (AMD EPYC).", "Together these used 1.7 vCPU-hours."]}}